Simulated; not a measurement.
{"what": "One Kr atom of 25 eV hits bare Mo(110), along the normal, as an ion from a plasma would", "aimed_at": "a point 0.1 Å from the highest Mo atom", "series": "Other records change one of the energy, the projectile, the angle, the aim and the surface.", "method": "Born–Oppenheimer dynamics on r²SCAN forces from plane-wave PAW DFT in VASP, at a cutoff of 400 eV, with the PAW files Mo_sv_GW and Kr_GW, the Γ point, Gaussian smearing of 0.2 eV and no dipole correction. Our script moved the atoms by velocity Verlet, with a varying time step. The slab was relaxed in r²SCAN, to forces of 0.03 eV/Å, and starts at rest, with no thermal or zero-point motion. The Kr arrives as a neutral atom with 25 eV far from the surface, and stands for an ion that has been neutralised on its way in. The atoms at the slab's back are on weak springs, with friction and a mass of at least 16 daltons, so that they take up the shock as a deep solid would. Atoms over 5.4 Å to the side of the first contact have a weaker friction, which takes up what would have spread sideways, unless the projectile has touched them or they're off their sites. Spin-polarised states are tried as atoms come loose, but only for H and for those with two or more unpaired electrons when free, and not always for fast ones, which can be taken out from 1 Å beyond a bond's length. If a trial's state is lower, and the atom or group that gains the moment is loose, that gets the difference back as motion, having been pulled back by too high a state. Otherwise the difference is lost. Whatever comes clear of the slab is taken out of the cell, and its energy is corrected for the rest of its way by calculating it and the slab apart. The run ends 60 fs after the last atom had 1 eV or was on its way out, or at a limit of time or steps. It goes on for up to 510 fs after the hardest collision while a halogen, or a projectile heavier than He, is driven in and most of the energy is potential, since it may then rebound. If a bond has changed, an atom other than H is over 2 Å from its place, or the slab has gained or lost an atom, it's then relaxed with its back held, which is a sudden quench.", "surface": "The slab was cut from the bulk crystal, with 5 atomic layers. The lowest 2 are held at the bulk's places. For this impact it was repeated sideways, to 2.17 times the area. The cell is Mo₁₃₀, over 182 Å², and 8.8 Å thick. Here only 26 atoms count as its back, and the rest are free.", "known_errors": "This is one trajectory, and no yield or mean. The first collision changes smoothly with the aim and the energy, but what leaves and what damage stays can change wholly with a shift of a few tenths of an Å, as a real surface's vibrations would bring. The surface is undamaged, where one under a plasma is soon disordered. The electrons stay in their ground state, so an ion's neutralisation energy and any heating of the electrons are left out. The usual cells' sizes and frictions were tested with the learned potential NEP89 and a ZBL repulsion, on 780 impacts of Ar at 25 to 75 eV on 13 surfaces, against cells of about 800 to 1,500 atoms, which for the amorphous ones were wider but no deeper. The projectile's fate was the same in 97%, and the energy that it kept differed by a mean 0.4% of the impact's. Where either cell lost an atom off its top, both lost as many in about 70%. The counts of broken bonds differed by 28% of their mean. In r²SCAN this method passed our check against measured scattering and trapping of noble gases on Pt and W, which doesn't test damage or sputtering. For Xe of 4 to 14 eV on Pt(111), the 89 of 96 trajectories that left at the measured angles lost a mean 47% of their energy, against 53% measured at 800 K (Rettner, Barker and Bethune, Phys. Rev. Lett. 67, 2183 (1991), read off a later replot). Their mean error was 11% of the loss, and 34% of its larger changes, of which 94% had the right sign. That met the mark that we had set beforehand. Of He atoms of 8, 15 and 25 eV on W(100), in a narrower cell of 64 atoms with the c(2×2) reconstruction, 0 of 32, 4 of 32, 9 of 32 weren't reflected, which a thin slab and a short run overstate, against 1%, 6%, 20% measured (van Gorkum and Kornelsen, Radiat. Eff. 52, 25 (1980)). That met the mark that we had set beforehand.", "doubts": ["Some of these results are doubtful; see the notes after them."], "depths": "Depths count down from the host's top, which is the highest atom of its own elements in the slab at rest, outside any loose molecule, and are negative above that. Bonds are judged by distance.", "first_atoms_near_the_line_of_flight_in_r²SCAN": [{"atom": "Mo", "depth_Å": 0.0, "off_the_line_by_Å": 0.1, "bonded_to": "10 Mo", "its_shortest_bond_Å": 2.64, "Bader_charge_e": -0.06}, {"atom": "Mo", "depth_Å": 2.12, "off_the_line_by_Å": 1.47, "bonded_to": "14 Mo", "its_shortest_bond_Å": 2.64, "Bader_charge_e": 0.06}, {"atom": "Mo", "depth_Å": 2.12, "off_the_line_by_Å": 1.67, "bonded_to": "14 Mo", "its_shortest_bond_Å": 2.64, "Bader_charge_e": 0.06}, {"atom": "Mo", "depth_Å": 4.37, "off_the_line_by_Å": 0.1, "bonded_to": "14 Mo", "its_shortest_bond_Å": 2.72, "Bader_charge_e": 0.02}], "outcome_in_r²SCAN": "The Kr is reflected, and keeps 1.37 eV (5.5% of its energy). Nothing else leaves within 702 fs. No bond is left broken or new.", "the_trajectory_in_r²SCAN": {"fs": 702, "steps": 149, "the_projectile's_greatest_depth_Å": -1.44, "its_closest_approaches_Å": {"Mo": 1.69}, "what_came_clear": [{"what": "Kr", "through": "the top", "clear_after_fs": 197, "kinetic_energy_far_away_eV": 1.37, "degrees_from_the_normal": 16, "turned_by_degrees": 164, "cost_of_the_rest_of_its_way_when_taken_out_eV": 0.05}], "greatest_kinetic_energy_of_one_of_the_slab's_atoms_eV": {"Mo": {"in_the_trajectory": 17.68, "from_a_head-on_collision_of_two_free_atoms": 24.89}}, "where_the_energy_is_at_the_end_eV": {"the_motion_of_all_that_left": 1.37, "the_motion_of_all_that_stayed": 4.23, "potential_energy": 6.64, "taken_up_by_friction": 12.94, "lost_by_the_total's_error": -0.19}, "some_steps": {"columns": ["fs", "the projectile's depth, Å", "its kinetic energy, eV", "its nearest atom, Å", "the slab's kinetic energy, eV", "the potential energy, eV"], "rows": [[1.3, -4.3, 25.04, "Mo 4.30", 0.0, -0.04], [9.8, -3.65, 25.05, "Mo 3.65", 0.0, -0.05], [18.4, -3.0, 24.98, "Mo 3.00", 0.0, 0.03], [27.0, -2.35, 23.93, "Mo 2.35", 0.01, 1.07], [36.4, -1.72, 13.01, "Mo 1.77", 1.24, 10.78], [41.0, -1.52, 3.68, "Mo 1.69", 6.64, 14.85], [79.9, -1.82, 1.12, "Mo 3.23", 13.24, 10.63], [119.8, -2.48, 1.39, "Mo 3.69", 6.88, 16.68], [155.0, -3.09, 1.43, "Mo 4.16", 4.46, 18.34], [191.0, -3.72, 1.42, "Mo 4.65", 6.49, 14.25], [231.3, null, null, null, 11.16, 8.52], [690.0, null, null, null, 4.28, 6.77]]}}, "the_hardest_collision": {"about": "The step with the greatest force on the projectile, before anything had left. Its potential energy counts from the slab at rest and the projectile far away, and is a single point in each method on r²SCAN's structures. ", "fs": 41.0, "depth_Å": -1.52, "nearest_atom": "Mo", "distance_Å": 1.69, "r²SCAN_force_eV_per_Å": 52.4, "the_projectile's_kinetic_energy_eV": 3.68, "potential_energy_eV": {"r²SCAN": 14.85, "r²SCAN+rVV10": 14.6, "PBEsol": 13.9, "RPBE": 15.4}, "the_methods'_spread": "1.50 eV, which is 6% of the impact's energy"}, "starting_structure": {"about": "36 atoms at and beneath the first contact, relaxed in r²SCAN. All places are in Cartesian Å, with x and y from the aim, and z from the host's top. The line of flight crosses x = y = 0 at z = 0.00.", "cell": [[8.532, -10.725, 0.0], [13.745, 4.022, 0.0], [0.0, 0.0, 22.8]], "atoms": ["Mo -0.09 -0.03 0.00", "Mo 2.28 -1.37 0.00", "Mo 0.38 2.65 0.00", "Mo -0.57 -2.71 0.00", "Mo -2.46 1.31 0.00", "Mo 2.75 1.31 0.00", "Mo -2.94 -1.37 0.00", "Mo 1.80 -4.06 0.00", "Mo -1.99 3.99 0.00", "Mo 5.12 -0.03 0.00", "Mo 3.22 3.99 0.00", "Mo -3.41 -4.06 0.00", "Mo -5.31 -0.03 0.00", "Mo 4.65 -2.72 0.00", "Mo 0.85 5.33 0.00", "Mo 1.33 0.64 -2.12", "Mo -1.52 -0.70 -2.12", "Mo 0.85 -2.04 -2.12", "Mo -1.04 1.98 -2.12", "Mo 3.70 -0.70 -2.12", "Mo 1.80 3.32 -2.12", "Mo -1.99 -3.39 -2.12", "Mo -3.89 0.64 -2.12", "Mo 4.17 1.98 -2.12", "Mo 3.22 -3.39 -2.12", "Mo -0.57 4.66 -2.12", "Mo 0.38 -4.73 -2.12", "Mo -3.41 3.32 -2.12", "Mo -4.36 -2.04 -2.12", "Mo -0.09 -0.03 -4.37", "Mo 2.28 -1.37 -4.37", "Mo 0.38 2.65 -4.37", "Mo -0.57 -2.71 -4.37", "Mo -2.46 1.31 -4.37", "Mo 2.75 1.31 -4.37", "Mo -2.94 -1.37 -4.37"]}, "notes_on_the_results": {"doubts": ["The run reached its limit of time at 702 fs, so more might yet have happened."]}, "run_times": ["r²SCAN relaxation in VASP, 2 runs (130 atoms): 4,029 to 4,378 s each on 32 vCPUs (AMD EPYC).", "single points of a free atom or molecule in VASP, in several spin states (r²SCAN) (1 atoms): 33 s on 16 vCPUs (AMD EPYC).", "a leg of a r²SCAN trajectory in VASP, 4 runs (131 atoms): 7,840 to 12,503 s each on 32 vCPUs (AMD EPYC, Intel Xeon).", "single points in VASP (r²SCAN, r²SCAN+rVV10, PBEsol, RPBE), 2 runs (130 to 131 atoms): 1,867 to 2,795 s each on 32 vCPUs (AMD EPYC, Intel Xeon).", "single points of a free atom or molecule in VASP, in several spin states (r²SCAN, r²SCAN+rVV10, PBEsol, RPBE) (1 atoms): 46 s on 16 vCPUs (AMD EPYC).", "r²SCAN single point in VASP, with Bader's charges by critic2 (130 atoms): 1,314 s on 32 vCPUs (AMD EPYC)."]}